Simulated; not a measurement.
{"formula": "K5Li2EuF10", "space_group": "Pnma", "property": "phonon spectrum", "method": {"name": "harmonic phonons by finite displacements in r²SCAN", "program": "The DFT code for the forces and phonopy 4.13 for the interpolation, with our own scripts for the force constants and sums", "known_error": "In our tests of r²SCAN on magnetic insulators, mostly with a U, the highest optical frequency at Γ, without any longitudinal shift, was typically 1% from the measured one and at worst 35% (17 crystals), and the entropy, which lacks the spins' part, up to 22% too low (4)."}, "notes": ["The force constants are from frozen waves at 8 distinct wavevectors, on a superlattice that is at least 13 Å across.", "The LO–TO splitting is from Born charges and ε∞ found by perturbation theory with PBEsol+U, on the crystal as relaxed in PBEsol+U, with a U of 8.8 eV on Eu, so the longitudinal modes and the highest frequency are less sure than the rest.", "The optical frequencies at Γ are without the shift of the longitudinal modes.", "The sums over the modes are given whether or not the crystal survives to each temperature, and leave out anharmonicity, thermal expansion and the spins' part.", "An instability between the calculated wavevectors could be missed, as could a weak one to a uniform strain.", "The Debye temperature is that of a Debye spectrum with the same mean frequency, and can lie far from the usual one, which rests on the sound waves.", "The dispersion's lines are in the reciprocal axes of the conventional cell, and run from Γ up to the wave that doubles the primitive cell. A point with * is interpolated, which is least sure for the lowest branches, and can make a real mode imaginary. At ζ = 0 the longitudinal modes have their shift for that direction. Only the lowest and the highest modes are listed, and … stands for the rest.", "Wavevectors q are in the reciprocal axes of the conventional cell.", "The remaining notes are on the crystal's structure and ground state.", "r²SCAN puts Eu's filled 4f levels too high, which narrows the gap of a compound of divalent Eu or closes it, and its volume can be 5% too small. It also binds trivalent Eu too weakly, by about 0.6 eV for each Eu atom beyond its usual error, in our test against measurement.", "Beside the open 4f shell of trivalent Ce, Eu or Yb, the gap in r²SCAN usually opens at the 4f levels, and was 4 to 8 times too narrow in our tests on five oxides.", "r²SCAN can choose the wrong magnetic order, or give one to a crystal that really has none."], "caution": "The crystal's structure or ground state is in some doubt; see the notes after the results.", "values": {"has_imaginary_modes": false, "highest_frequency_cm-1": 618, "optical_frequencies_at_gamma_cm-1": [34, 37, 39, 48, 59, 64, 65, 72, 77, 80, 82, 84, 87, 87, 91, 92, 92, 94, 95, 95, 96, 98, 98, 100, 105, 105, 105, 107, 108, 108, 108, 110, 110, 112, 115, 116, 116, 117, 117, 118, 120, 120, 121, 122, 122, 124, 126, 126, 128, 129, 131, 133, 134, 136, 136, 136, 137, 138, 139, 139, 140, 142, 143, 143, 143, 145, 146, 146, 149, 149, 150, 150, 152, 154, 155, 155, 156, 156, 159, 160, 162, 163, 164, 165, 166, 170, 172, 174, 175, 176, 176, 180, 181, 181, 183, 184, 186, 186, 188, 189, 190, 191, 193, 194, 194, 196, 196, 199, 200, 201, 202, 203, 203, 203, 205, 207, 209, 210, 210, 211, 212, 212, 215, 215, 215, 218, 218, 219, 221, 231, 234, 234, 235, 238, 238, 240, 241, 243, 244, 244, 245, 246, 248, 251, 251, 254, 257, 258, 260, 262, 264, 267, 268, 273, 274, 275, 276, 278, 279, 282, 282, 284, 290, 293, 297, 300, 307, 307, 310, 312, 312, 313, 318, 321, 325, 326, 328, 351, 352, 361, 364, 376, 376, 382, 382, 401, 401, 424, 426, 493, 497, 504, 505, 505, 511, 511, 530, 535, 535, 539, 542, 552, 553, 557, 558, 566, 567, 567, 571, 601, 602, 606, 616], "highest_longitudinal_frequency_at_gamma_cm-1": 617, "frequencies_at_zone_boundary_cm-1": {"q = (1/2, 0, 0)": [18, 18, 22, 22, 34, 34, 54, 54, 62, 62, 76, 76, 85, 85, 85, 85, 92, 92, 93, 93, 94, 94, 94, 94, 96, 96, 102, 102, 104, 104, 108, 108, 110, 110, 111, 111, 113, 113, 114, 114, 117, 117, 118, 118, 120, 120, 122, 122, 126, 126, 126, 126, 134, 134, 134, 134, 135, 135, 138, 138, 139, 139, 140, 140, 140, 140, 144, 144, 146, 146, 147, 147, 149, 149, 151, 151, 156, 156, 156, 156, 156, 156, 163, 163, 163, 163, 165, 165, 171, 171, 173, 173, 179, 179, 181, 181, 182, 182, 185, 185, 188, 188, 191, 191, 193, 193, 195, 195, 199, 199, 200, 200, 201, 201, 203, 203, 208, 208, 209, 209, 209, 209, 213, 213, 213, 213, 215, 215, 221, 221, 226, 226, 233, 233, 235, 235, 240, 240, 241, 241, 243, 243, 245, 245, 248, 248, 252, 252, 255, 255, 258, 258, 262, 262, 270, 270, 274, 274, 274, 274, 281, 281, 281, 281, 289, 289, 298, 298, 309, 309, 309, 309, 313, 313, 320, 320, 322, 322, 334, 334, 351, 351, 363, 363, 376, 376, 382, 382, 402, 402, 425, 425, 495, 495, 505, 505, 511, 511, 531, 531, 535, 535, 542, 542, 552, 552, 557, 557, 567, 567, 572, 572, 601, 601, 616, 616], "q = (0, 0, 1/2)": [50, 50, 62, 62, 66, 66, 68, 68, 73, 73, 80, 80, 85, 85, 87, 87, 90, 90, 92, 92, 97, 97, 97, 97, 99, 99, 101, 101, 102, 102, 106, 106, 107, 107, 107, 107, 111, 111, 114, 114, 116, 116, 120, 120, 121, 121, 121, 121, 124, 124, 128, 128, 130, 130, 132, 132, 134, 134, 135, 135, 137, 137, 139, 139, 141, 141, 144, 144, 145, 145, 148, 148, 149, 149, 151, 151, 153, 153, 154, 154, 158, 158, 159, 159, 162, 162, 167, 167, 172, 172, 173, 173, 176, 176, 178, 178, 183, 183, 183, 183, 185, 185, 185, 185, 191, 191, 192, 192, 194, 194, 197, 197, 199, 199, 201, 201, 202, 202, 206, 206, 211, 211, 212, 212, 218, 218, 219, 219, 224, 224, 226, 226, 228, 228, 239, 239, 240, 240, 241, 241, 242, 242, 246, 246, 254, 254, 255, 255, 260, 260, 267, 267, 268, 268, 273, 273, 278, 278, 279, 279, 281, 281, 286, 286, 289, 289, 293, 293, 299, 299, 304, 304, 312, 312, 312, 312, 324, 324, 327, 327, 351, 351, 359, 359, 382, 382, 388, 388, 403, 403, 424, 424, 496, 496, 504, 504, 505, 505, 511, 511, 540, 540, 544, 544, 553, 553, 553, 553, 571, 571, 576, 576, 612, 612, 618, 618], "q = (1/2, 0, 1/2)": [51, 51, 62, 62, 62, 62, 71, 71, 73, 73, 79, 79, 85, 85, 91, 91, 91, 91, 91, 91, 92, 92, 97, 97, 102, 102, 103, 103, 103, 103, 103, 103, 104, 104, 107, 107, 111, 111, 115, 115, 117, 117, 120, 120, 121, 121, 122, 122, 122, 122, 125, 125, 132, 132, 132, 132, 134, 134, 134, 134, 138, 138, 139, 139, 140, 140, 145, 145, 145, 145, 149, 149, 149, 149, 150, 150, 155, 155, 156, 156, 157, 157, 158, 158, 162, 162, 167, 167, 172, 172, 174, 174, 175, 175, 178, 178, 182, 182, 183, 183, 185, 185, 185, 185, 191, 191, 192, 192, 193, 193, 196, 196, 199, 199, 200, 200, 203, 203, 208, 208, 209, 209, 213, 213, 219, 219, 220, 220, 222, 222, 223, 223, 230, 230, 234, 234, 240, 240, 241, 241, 246, 246, 249, 249, 254, 254, 254, 254, 258, 258, 264, 264, 271, 271, 272, 272, 278, 278, 279, 279, 284, 284, 285, 285, 288, 288, 292, 292, 299, 299, 304, 304, 312, 312, 315, 315, 320, 320, 328, 328, 351, 351, 359, 359, 382, 382, 388, 388, 403, 403, 424, 424, 496, 496, 503, 503, 505, 505, 511, 511, 540, 540, 544, 544, 553, 553, 553, 553, 572, 572, 576, 576, 612, 612, 618, 618], "q = (0, 1/2, 0)": [51, 51, 54, 54, 58, 58, 61, 61, 71, 71, 75, 75, 85, 85, 90, 90, 92, 92, 93, 93, 99, 99, 100, 100, 101, 101, 104, 104, 105, 105, 109, 109, 109, 109, 110, 110, 112, 112, 117, 117, 117, 117, 118, 118, 123, 123, 124, 124, 124, 124, 129, 129, 130, 130, 131, 131, 133, 133, 134, 134, 137, 137, 138, 138, 142, 142, 142, 142, 145, 145, 146, 146, 148, 148, 149, 149, 153, 153, 156, 156, 157, 157, 162, 162, 166, 166, 167, 167, 171, 171, 171, 171, 179, 179, 179, 179, 181, 181, 183, 183, 188, 188, 189, 189, 194, 194, 196, 196, 197, 197, 199, 199, 201, 201, 203, 203, 204, 204, 206, 206, 208, 208, 208, 208, 211, 211, 214, 214, 223, 223, 225, 225, 231, 231, 232, 232, 236, 236, 237, 237, 248, 248, 252, 252, 254, 254, 254, 254, 261, 261, 263, 263, 267, 267, 268, 268, 274, 274, 275, 275, 282, 282, 283, 283, 294, 294, 294, 294, 299, 299, 301, 301, 313, 313, 317, 317, 321, 321, 324, 324, 369, 369, 369, 369, 383, 383, 383, 383, 399, 399, 399, 399, 492, 492, 494, 494, 523, 523, 524, 524, 547, 547, 548, 548, 560, 560, 564, 564, 572, 572, 573, 573, 602, 602, 604, 604], "q = (1/2, 1/2, 0)": [53, 53, 53, 53, 59, 59, 59, 59, 72, 72, 72, 72, 88, 88, 88, 88, 93, 93, 93, 93, 100, 100, 100, 100, 102, 102, 102, 102, 106, 106, 106, 106, 110, 110, 110, 110, 113, 113, 113, 113, 117, 117, 117, 117, 124, 124, 124, 124, 128, 128, 128, 128, 129, 129, 129, 129, 134, 134, 134, 134, 138, 138, 138, 138, 142, 142, 142, 142, 145, 145, 145, 145, 149, 149, 149, 149, 154, 154, 154, 154, 161, 161, 161, 161, 167, 167, 167, 167, 171, 171, 171, 171, 179, 179, 179, 179, 183, 183, 183, 183, 187, 187, 187, 187, 195, 195, 195, 195, 198, 198, 198, 198, 202, 202, 202, 202, 206, 206, 206, 206, 208, 208, 208, 208, 211, 211, 211, 211, 224, 224, 224, 224, 232, 232, 232, 232, 236, 236, 236, 236, 249, 249, 249, 249, 256, 256, 256, 256, 261, 261, 261, 261, 267, 267, 267, 267, 274, 274, 274, 274, 283, 283, 283, 283, 295, 295, 295, 295, 299, 299, 299, 299, 316, 316, 316, 316, 322, 322, 322, 322, 369, 369, 369, 369, 383, 383, 383, 383, 399, 399, 399, 399, 493, 493, 493, 493, 524, 524, 524, 524, 547, 547, 547, 547, 562, 562, 562, 562, 572, 572, 572, 572, 603, 603, 603, 603], "q = (0, 1/2, 1/2)": [58, 58, 68, 68, 70, 70, 74, 74, 76, 76, 76, 76, 80, 80, 86, 86, 89, 89, 90, 90, 91, 91, 98, 98, 101, 101, 102, 102, 105, 105, 105, 105, 109, 109, 109, 109, 114, 114, 115, 115, 116, 116, 117, 117, 122, 122, 123, 123, 128, 128, 128, 128, 132, 132, 136, 136, 137, 137, 140, 140, 141, 141, 141, 141, 142, 142, 146, 146, 148, 148, 150, 150, 152, 152, 154, 154, 157, 157, 158, 158, 164, 164, 166, 166, 168, 168, 168, 168, 175, 175, 176, 176, 178, 178, 179, 179, 180, 180, 182, 182, 183, 183, 184, 184, 186, 186, 187, 187, 192, 192, 193, 193, 199, 199, 201, 201, 207, 207, 209, 209, 209, 209, 210, 210, 213, 213, 213, 213, 220, 220, 221, 221, 228, 228, 231, 231, 236, 236, 238, 238, 240, 240, 243, 243, 250, 250, 253, 253, 262, 262, 266, 266, 268, 268, 270, 270, 276, 276, 281, 281, 283, 283, 283, 283, 286, 286, 287, 287, 307, 307, 312, 312, 317, 317, 317, 317, 326, 326, 327, 327, 354, 354, 354, 354, 386, 386, 387, 387, 402, 402, 402, 402, 493, 493, 495, 495, 515, 515, 517, 517, 547, 547, 549, 549, 554, 554, 555, 555, 577, 577, 578, 578, 609, 609, 611, 611], "q = (1/2, 1/2, 1/2)": [63, 63, 63, 63, 71, 71, 71, 71, 76, 76, 76, 76, 84, 84, 84, 84, 89, 89, 89, 89, 95, 95, 95, 95, 102, 102, 102, 102, 103, 103, 103, 103, 110, 110, 110, 110, 115, 115, 115, 115, 116, 116, 116, 116, 122, 122, 122, 122, 129, 129, 129, 129, 134, 134, 134, 134, 137, 137, 137, 137, 142, 142, 142, 142, 145, 145, 145, 145, 147, 147, 147, 147, 154, 154, 154, 154, 158, 158, 158, 158, 165, 165, 165, 165, 168, 168, 168, 168, 176, 176, 176, 176, 178, 178, 178, 178, 180, 180, 180, 180, 183, 183, 183, 183, 186, 186, 186, 186, 194, 194, 194, 194, 198, 198, 198, 198, 208, 208, 208, 208, 210, 210, 210, 210, 214, 214, 214, 214, 221, 221, 221, 221, 229, 229, 229, 229, 237, 237, 237, 237, 242, 242, 242, 242, 251, 251, 251, 251, 264, 264, 264, 264, 269, 269, 269, 269, 278, 278, 278, 278, 284, 284, 284, 284, 286, 286, 286, 286, 309, 309, 309, 309, 317, 317, 317, 317, 327, 327, 327, 327, 354, 354, 354, 354, 386, 386, 386, 386, 402, 402, 402, 402, 494, 494, 494, 494, 516, 516, 516, 516, 548, 548, 548, 548, 554, 554, 554, 554, 577, 577, 577, 577, 610, 610, 610, 610]}, "dispersion_cm-1": {"(ζ, 0, 0)": {"ζ = 0": [0, 0, 0, 36, 37, 39, 48, 59, 64, 65, 72, 77, 82, 84, 86, 87, 87, "…", 571, 571, 601, 602, 616, 616], "ζ = 1/4*": [9, 11, 17, 28, 32, 45, 49, 54, 61, 69, 71, 77, 84, 86, 86, "…", 572, 572, 601, 602, 616, 616], "ζ = 1/2": [18, 18, 22, 22, 34, 34, 54, 54, 62, 62, 76, 76, 85, 85, 85, 85, 92, 92, 93, 93, 94, 94, 94, 94, 96, 96, 102, 102, 104, 104, "…", 557, 557, 567, 567, 572, 572, 601, 601, 616, 616]}, "(0, ζ, 0)": {"ζ = 0": [0, 0, 0, 34, 37, 39, 48, 59, 64, 65, 72, 77, 81, 83, 84, 87, 87, "…", 577, 601, 602, 606, 616], "ζ = 1/4*": [29, 32, 44, 46, 47, 48, 55, 66, 73, 74, 74, 79, 81, 84, 86, "…", 576, 601, 601, 605, 611], "ζ = 1/2": [51, 51, 54, 54, 58, 58, 61, 61, 71, 71, 75, 75, 85, 85, 90, 90, 92, 92, 93, 93, 99, 99, 100, 100, 101, 101, 104, 104, 105, 105, "…", 564, 564, 572, 572, 573, 573, 602, 602, 604, 604]}, "(0, 0, ζ)": {"ζ = 0": [0, 0, 0, 34, 37, 39, 48, 60, 64, 65, 72, 77, 81, 82, 85, 87, 87, "…", 585, 601, 606, 616, 617], "ζ = 1/4*": [27, 35, 47, 48, 51, 56, 59, 65, 66, 74, 77, 79, 81, 82, 85, "…", 581, 608, 609, 617, 618], "ζ = 1/2": [50, 50, 62, 62, 66, 66, 68, 68, 73, 73, 80, 80, 85, 85, 87, 87, 90, 90, 92, 92, 97, 97, 97, 97, 99, 99, 101, 101, 102, 102, "…", 553, 553, 571, 571, 576, 576, 612, 612, 618, 618]}}, "density_of_states": {"bin_width_cm-1": 40, "percent_of_modes": [0, 5, 15, 17, 14, 12, 10, 7, 3, 3, 1, 0, 3, 4, 2, 2]}, "mean_frequency_cm-1": 231, "mean_frequency_by_element_cm-1": {"K": 138, "Li": 495, "Eu": 140, "F": 234}, "debye_temperature_of_the_mean_frequency_K": 443, "widest_gap_cm-1": 66, "branch_groups": [{"branches": 180, "range_cm-1": [0, 336], "kinetic_energy_percent": {"F": 58, "K": 33}}, {"branches": 12, "range_cm-1": [347, 426], "kinetic_energy_percent": {"F": 91}}, {"branches": 20, "range_cm-1": [492, 585], "kinetic_energy_percent": {"Li": 82, "F": 17}}, {"branches": 4, "range_cm-1": [601, 618], "kinetic_energy_percent": {"Li": 83, "F": 16}}], "zero_point_energy_meV_per_atom": 43.0, "vibrational_free_energy_meV_per_atom": {"50 K": 43, "100 K": 40, "200 K": 25, "298 K": 1, "600 K": -115, "1000 K": -326}, "vibrational_entropy_J_per_K_mol_atoms": {"50 K": 2.2, "100 K": 8.3, "200 K": 19.7, "298 K": 28.0, "600 K": 44.3, "1000 K": 56.8}, "isochoric_heat_capacity_J_per_K_mol_atoms": {"50 K": 5.2, "100 K": 12.7, "200 K": 19.5, "298 K": 22.0, "600 K": 24.1, "1000 K": 24.6}, "isochoric_specific_heat_at_298_K_J_per_g_K": 0.719, "mean_on_site_force_constant_N_per_m": {"K": 50, "Li": 107, "Eu": 242, "F": 73}, "rms_displacement_along_one_axis_at_298_K_Å": {"K": 0.124, "Li": 0.112, "Eu": 0.084, "F": 0.124}, "rms_displacement_along_one_axis_at_0_K_Å": {"K": 0.06, "Li": 0.077, "Eu": 0.034, "F": 0.069}, "rms_displacement_by_axis_at_298_K_Å": {"K": {"a": 0.135, "b": 0.11, "c": 0.126}, "Li": {"a": 0.118, "b": 0.108, "c": 0.109}, "Eu": {"a": 0.09, "b": 0.079, "c": 0.083}, "F": {"a": 0.13, "b": 0.122, "c": 0.121}}}, "structure": {"cell": {"a": 20.379, "b": 7.722, "c": 6.827}, "sites": [["K", "4c", 0.1378, 0.25, 0.064], ["K", "8d", 0.0431, 0.5218, 0.7471], ["K", "8d", 0.2171, 0.025, 0.5708], ["Li", "4c", 0.0778, 0.25, 0.4713], ["Li", "4c", 0.3269, 0.25, 0.3421], ["Eu", "4c", 0.3929, 0.25, 0.7613], ["F", "4c", 0.1269, 0.25, 0.6887], ["F", "4c", 0.2402, 0.25, 0.2898], ["F", "4c", 0.2819, 0.25, 0.8031], ["F", "4c", 0.3684, 0.25, 0.1038], ["F", "4c", 0.4805, 0.25, 0.5428], ["F", "4c", 0.4913, 0.25, 0.9519], ["F", "8d", 0.0901, 0.0381, 0.3472], ["F", "8d", 0.1469, 0.5747, -0.0012]], "relaxed_in": "r²SCAN", "starting_structure": "a measured one from the Crystallography Open Database"}, "ground_state": {"method": "r²SCAN", "program": "dft", "energy_above_hull_meV_per_atom": 0, "magnetic_order": "ferromagnetic", "kind_of_order_is_decided_in_this_method": false}, "notes_on_the_results": {"notes": ["The zone's boundary is listed only where a wave doubles the cell. The softest mode there has 35% of its kinetic energy on K, 34% on F and 28% on Eu, and moves the atoms mostly along c.", "The forces are those of its calculated ferromagnetic order at 0 K.", "The remaining notes are on the crystal's structure and ground state.", "Its Eu has a moment of about 6 μB, which marks it as trivalent, or nearly so. The real trivalent ion has no moment in its ground state, since its orbital moment, which is left out here, cancels its spin. r²SCAN also puts its one empty majority-spin 4f level at or just above the Fermi level, which closes any real gap or makes it far too narrow.", "The magnetic order is undecided, since the lowest states are too close to rank with confidence."]}, "run_times": {"this_property": ["r²SCAN single point, 270 runs (spin-polarised): from 1.8 min (72 atoms, 32 k-points) to 31 min (144 atoms, 16 k-points) on 16 vCPUs, summing to 41 h.", "PBEsol+U single point, 3 runs (72 atoms, spin-polarised): from 35 s to 98 s (both of those: 12 k-points) on 16 vCPUs (Intel Xeon), summing to 3.5 min.", "PBEsol+U search for the lowest filling of the orbitals (72 atoms, 4 k-points, spin-polarised, light settings): 2.7 min on 16 vCPUs (AMD EPYC).", "PBEsol+U relaxation (72 atoms, 12 k-points, spin-polarised, 5 steps): 84 s on 16 vCPUs (Intel Xeon).", "PBEsol+U single point with band energies, 2 runs (72 atoms, 40 k-points, spin-polarised): 53 s (bands at 5 k-points) and 87 s (bands at 33 k-points) on 16 vCPUs (Intel Xeon).", "PBEsol+U DFPT permittivity and Born charges with their ground state (72 atoms, 12 k-points, spin-polarised): 58 min on 16 vCPUs (Intel Xeon).", "phonopy, phonon spectrum and thermal properties from given force constants (72 atoms): 49 s on 4 vCPUs (Intel Xeon).", "phonopy, phonon density of states from given force constants (72 atoms): 5 s on 4 vCPUs (Intel Xeon).", "phonopy, phonon dispersion from given force constants (72 atoms): 5 s on 4 vCPUs (Intel Xeon).", "Together these used 669 vCPU-hours."]}}